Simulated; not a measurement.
{"film": "amorphous In–Ga–Zn oxide (In:Ga:Zn = 2:1:2)", "defect": "an oxygen vacancy", "method": "Plane-wave PAW DFT in VASP 6.6.1, with the potentials In_d, Ga_d_GW, Zn, O and H, at 450 eV, in a periodic amorphous cell of about 72 metal atoms, made self-consistent at the one k-point (¼, ¼, ¼). Each run begins with a rough one in PBEsol, which in a charged cell gives a BRMIX warning, as it starts from neutral atoms. Every run is a single point at a structure that r²SCAN relaxed in our DFT code, in a cell that a learned potential had quenched. A defect's structure is a minimum from a search about one site. It needn't be the lowest there, nor its charge the stable one. The cell has one defect for about 100 O, and a uniform background cancels any charge. Its O are matched to the perfect film's by the least movement, which also names any vacant site, and a distance from the defect is from the nearest of that site and its H. r²SCAN and LAK are meta-GGAs, and HSE06 is a screened hybrid. A hyperfine coupling, as ESR or ENDOR sees it, is between the cell's one unpaired electron and a nucleus, with the atoms at rest, scalar relativity and no spin–orbit coupling. It has an isotropic (Fermi contact) part and a dipolar one, and its principal values include both. The core's polarisation is included for O, and left out for the metals. The nuclear g-factors are 5.586 for ¹H, −0.758 for ¹⁷O, 1.231 for ¹¹⁵In, 1.344 for ⁶⁹Ga and 0.350 for ⁶⁷Zn, from PySCF's table. An atom's spin is that within its own sphere, so the atoms' spins add up to less than one, and H's small sphere holds only about 37% of a neutral H atom's. The spread is the share of the atoms over which the spin lies, by the participation ratio of their spins' sizes. The pattern's standard deviation is that in field of all the ESR lines together, resolved splittings included, from the couplings of all the cell's In, Ga and H, taken as those isotopes, over all directions, at a g of 2 and in a much greater field. It isn't one line's width, and where one nucleus gives most of it, ESR may see separate lines. In, Ga and Zn count as bonded to O within 2.65, 2.35 and 2.5 Å, and to H within 2.45, 2.2 and 2.25, and H to O within 1.3.", "film's_making": "The film is modelled by 7 cubic, periodic and stoichiometric cells of 161 atoms, with no surface and no hydrogen of their own. A learned potential cooled each from a melt, at 10 K/ps from 1,900 to 700 K, at no pressure. 1 more of this film's cells was dropped for beginning to crystallise. r²SCAN relaxed the cells to zero pressure, though a cube keeps a shear stress of about 1 GPa, and aged them: it put a vacancy (neutral, and +2) or a proton at each O, or a hydride beside each metal atom, relaxed, undid that and relaxed again, and kept any form that was over 0.04 eV lower with no O–O or metal–metal bond. A wider search can still find lower ones. A sputtered or ALD film isn't made so, and its structure may differ.", "known_errors": "Such a form is almost never the stable one, and many sites have none. Of about 2,100, 99% lay over the mean of the two neighbouring charges in HSE06, and a neutral H atom by 1.7 to 3.2 eV. In eight small radicals in r²SCAN, each element's largest principal values were on average within 3% of those of PySCF with all electrons. In another, whose spin lies in a p orbital of O, r²SCAN's isotropic part there was 50% too large, and HSE06's 4%. At a Zn with spin in its d shell, the core's term that is left out can exceed the isotropic coupling. In six defects' cells in r²SCAN, four k-points moved the largest isotropic coupling by at most 3%, though in three the gap closed, so a larger cell, which wasn't tried, might not hold the electron so. LAK's and HSE06's values are at r²SCAN's structure, and would differ at their own. No second code has repeated a film.", "lab_check": "Against the largest principal values at ten nuclei, of interstitial Zn in ZnSe, H in CaF₂, muonium in MgO and the radicals ZnH, GaO and InO, HSE06's median miss was 5%, with eight within 30%, which passes our bars of 15% and three quarters. r²SCAN's was 5%, and LAK's 6%. But the only Ga and In among them, in GaO and InO, were 46 and 68% too small in HSE06, 30 and 44% in r²SCAN, and 10 and 12% in LAK. We found no measured coupling of a vacancy, or in a film.", "series": "Hyperfine couplings: oxygen vacancies in amorphous In–Ga–Zn oxide (In:Ga:Zn = 2:1:2)", "cell": {"name": "cell 6, site 117", "atoms_with_no_defect": "In28 Ga14 Zn28 O91", "side_Å": 12.82, "film's_density_g/cm³": 6.03}, "charge": "+1", "metals_about_the_vacant_site_in_the_perfect_film": "In2Zn", "atoms_within_4_Å_of_the_defect_or_described_below,_by_their_numbers_in_this_cell,_xyz_in_Å": "the vacant site: 0.00 0.00 0.00; In 7: 0.43 -0.88 -1.69; In 16: -0.97 1.57 0.98; Zn 66: 1.95 0.66 0.99; O 146: -0.32 -1.72 1.93; O 111: 0.73 1.54 2.19; O 81: 1.28 1.02 -2.32; Zn 52: -1.42 -2.49 0.44; O 97: -2.30 0.25 1.86; O 148: -0.76 2.87 -0.53; O 113: 2.50 -1.16 1.42; O 124: -0.43 -2.82 -1.21; O 76: 2.28 -1.89 -1.20; O 103: -1.57 -0.90 -2.64; O 75: 2.97 1.79 -0.17; Ga 36: 1.34 -2.48 2.18; Ga 41: -1.59 -1.02 3.03; In 18: 0.31 2.88 -2.25; O 144: -3.27 -1.79 -0.06; Ga 30: -3.83 -0.30 0.94; O 122: -3.86 0.87 -0.52; In 17: -1.63 -3.01 -3.01", "about_this_form": ["In r²SCAN this form's highest filled level lies over the conduction edge or within 0.6 eV of it, so in a larger cell the band may take its electrons."], "electrons": "one more than O²⁻, OH⁻, H⁻ and H₂ need", "energy_over_the_mean_of_the_two_neighbouring_charges'_forms_in_HSE06_in_dft,_which_is_positive_if_this_form_is_never_the_stable_one_eV": 0.06, "spin's_spread": {"r²SCAN": 0.1, "LAK": 0.091, "HSE06": 0.074}, "atom_with_the_most_spin_in_its_sphere": {"r²SCAN": "In 7", "LAK": "In 7", "HSE06": "In 7"}, "nuclei,_which_are_any_H_and_the_atoms_with_the_most_spin_or_contact_density": [{"nucleus": "¹¹⁵In of atom 7", "neighbours": "O at 2.16, 2.18, 2.18, 2.18 and 2.22 Å; nearest metal Zn at 3.05 Å", "from_the_defect_Å": 1.96, "in_the_perfect_film": "O at 2.04, 2.15, 2.19, 2.20, 2.23 and 2.24 Å; nearest metal Zn at 3.03 Å", "moved_from_there_Å": 0.09, "spin_in_s,_p_and_d": {"r²SCAN": "0.059 0.042 0.007", "LAK": "0.062 0.046 0.006", "HSE06": "0.071 0.045 0.008"}, "isotropic_coupling_MHz": {"r²SCAN": 1791, "LAK": 1748, "HSE06": 1999}, "principal_values_MHz": {"r²SCAN": [1742, 1744, 1886], "LAK": [1693, 1695, 1854], "HSE06": [1944, 1946, 2106]}}, {"nucleus": "¹¹⁵In of atom 16", "neighbours": "O at 2.01, 2.07, 2.08 and 2.09 Å; nearest metal Zn at 3.07 Å", "from_the_defect_Å": 2.09, "in_the_perfect_film": "O at 2.04, 2.09, 2.11, 2.11 and 2.12 Å; nearest metal Zn at 2.90 Å", "moved_from_there_Å": 0.03, "spin_in_s,_p_and_d": {"r²SCAN": "0.023 0.019 0.008", "LAK": "0.022 0.019 0.008", "HSE06": "0.026 0.020 0.009"}, "isotropic_coupling_MHz": {"r²SCAN": 702, "LAK": 645, "HSE06": 722}, "principal_values_MHz": {"r²SCAN": [674, 678, 754], "LAK": [613, 618, 704], "HSE06": [691, 695, 780]}}, {"nucleus": "¹⁷O of atom 81", "neighbours_(and_how_many_O_each_metal_has)": "Zn at 1.99 Å (4 O), In at 2.10 Å (5 O), In at 2.17 Å (6 O), In at 2.18 Å (5 O)", "from_the_defect_Å": 2.84, "in_the_perfect_film": "Zn at 1.97 Å (4 O), In at 2.09 Å (4 O), In at 2.12 Å (6 O), In at 2.23 Å (6 O)", "moved_from_there_Å": 0.11, "spin_in_s,_p_and_d": {"r²SCAN": "0.007 0.035 0.000", "LAK": "0.007 0.040 0.000", "HSE06": "0.008 0.035 0.000"}, "isotropic_coupling_MHz": {"r²SCAN": -66.0, "LAK": -66.0, "HSE06": -73.0}, "principal_values_MHz": {"r²SCAN": [-59.0, -59.3, -79.6], "LAK": [-58.6, -58.8, -80.5], "HSE06": [-65.7, -65.8, -87.7]}}, {"nucleus": "¹⁷O of atom 148", "neighbours_(and_how_many_O_each_metal_has)": "Zn at 1.92 Å (5 O), In at 2.01 Å (4 O), In at 2.02 Å (5 O)", "from_the_defect_Å": 3.02, "in_the_perfect_film": "Zn at 1.90 Å (5 O), In at 2.00 Å (4 O), In at 2.04 Å (5 O)", "moved_from_there_Å": 0.18, "spin_in_s,_p_and_d": {"r²SCAN": "0.004 0.034 0.000", "LAK": "0.005 0.039 0.000", "HSE06": "0.005 0.034 0.000"}, "isotropic_coupling_MHz": {"r²SCAN": -39.4, "LAK": -40.9, "HSE06": -40.9}, "principal_values_MHz": {"r²SCAN": [-32.6, -32.8, -52.8], "LAK": [-33.5, -34.0, -55.1], "HSE06": [-33.9, -34.0, -54.7]}}, {"nucleus": "⁶⁷Zn of atom 66", "neighbours": "O at 1.91, 1.93 and 1.95 Å; nearest metal Zn at 2.88 Å", "from_the_defect_Å": 2.29, "in_the_perfect_film": "O at 1.96, 1.97, 2.00 and 2.00 Å; nearest metal In at 2.90 Å", "moved_from_there_Å": 0.32, "spin_in_s,_p_and_d": {"r²SCAN": "0.008 0.009 0.008", "LAK": "0.007 0.009 0.010", "HSE06": "0.009 0.010 0.007"}, "isotropic_coupling_MHz": {"r²SCAN": 37.1, "LAK": 29.0, "HSE06": 39.0}, "principal_values_MHz": {"r²SCAN": [34.2, 34.3, 42.6], "LAK": [25.6, 25.9, 35.6], "HSE06": [36.0, 36.1, 44.9]}}, {"nucleus": "¹¹⁵In of atom 17", "neighbours": "O at 2.14, 2.14, 2.15, 2.16 and 2.18 Å; nearest metal Zn at 2.93 Å", "from_the_defect_Å": 4.56, "in_the_perfect_film": "O at 2.13, 2.14, 2.14, 2.15 and 2.16 Å; nearest metal Zn at 2.91 Å", "moved_from_there_Å": 0.04, "spin_in_s,_p_and_d": {"r²SCAN": "0.004 0.000 0.000", "LAK": "0.003 0.000 0.000", "HSE06": "0.004 0.000 0.000"}, "isotropic_coupling_MHz": {"r²SCAN": 116, "LAK": 92, "HSE06": 108}, "principal_values_MHz": {"r²SCAN": [115, 116, 117], "LAK": [91, 92, 93], "HSE06": [107, 108, 109]}}], "ESR_pattern's_standard_deviation_mT": {"whole": {"r²SCAN": 198.8, "LAK": 192.1, "HSE06": 219.0}, "without_the_nucleus_that_adds_most": {"r²SCAN": 75.6, "LAK": 68.4, "HSE06": 76.5}}, "run_times": ["r²SCAN single point with spin, and hyperfine couplings, in VASP (160 atoms): 1,291 s on 16 vCPUs (Intel Xeon).", "LAK single point with spin, and hyperfine couplings, in VASP (160 atoms): 3,711 s on 16 vCPUs (AMD EPYC).", "HSE06 single point with spin, and hyperfine couplings, in VASP (160 atoms): 4,698 s on 32 vCPUs (AMD EPYC)."]}